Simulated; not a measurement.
{"formula": "PHSF2", "space_group": "P2_1/c", "property": "refractive index and optical absorption", "method": {"name": "r²SCAN+rVV10 by independent particles, moved to HSE06's gap, without excitons, local fields, phonons or spin–orbit coupling", "program": "dft", "known_error": "In our tests on three crystals of molecules or rare-gas atoms the refractive index was 6 to 9% too high, partly because their relaxed cells are denser than the measured ones."}, "notes": ["Local fields, which are strong in a molecule or a molecular ion, would lower the index most along its bonds, and can halve the birefringence.", "The onsets rest on HSE06's gap, which is too narrow in such crystals, and leave out excitons, which lower a real edge and so take back much of that error, or reverse it. In our two tests, that gap lay 0.3 and 0.4 eV above the measured edge of absorption.", "The remaining notes are on the crystal's structure and ground state.", "In a crystal of molecules, the gap in r²SCAN+rVV10 was typically 35 to 45% narrower than by G₀W₀ in our tests."], "values": {"refractive_index_at_long_wavelengths": 1.71, "electronic_permittivity": 2.93, "refractive_index_at_589_nm": 1.74, "refractive_index_at_589_nm_by_polarisation": {"at 41° from c": 1.63, "along b": 1.73, "at 32° from a": 1.86}, "birefringence_at_long_wavelengths": 0.206, "birefringence_at_589_nm": 0.226, "abbe_number": 33, "onset_of_direct_absorption_at_1_per_μm_eV": 5.63, "onset_above_band_gap_eV": 0.01, "onset_of_direct_absorption_at_10_per_μm_eV": 5.94, "direct_absorption_at_589_nm_per_μm": 0, "efficiency_of_an_ideal_solar_cell_0.5_μm_thick_by_direct_absorption_percent": 0.0}, "structure": {"cell": {"a": 9.196, "b": 4.204, "c": 8.266, "beta": 98.95}, "sites": [["P", "4e", 0.2238, 0.0258, 0.4184], ["H", "4e", 0.262, 0.6996, 0.0415], ["S", "4e", 0.3732, 0.2514, 0.8321], ["F", "4e", 0.1109, 0.2367, 0.4921], ["F", "4e", 0.1128, 0.6624, 0.792]], "relaxed_in": "r²SCAN+rVV10", "starting_structure": "a calculated one from the Materials Project"}, "ground_state": {"method": "r²SCAN+rVV10", "program": "dft", "energy_above_hull_meV_per_atom": 15, "magnetic_order": "none"}, "notes_on_the_results": {"notes": ["Every transition is moved up by 0.78 eV, which makes the least direct gap 5.63 eV, as in HSE06. That is also its band gap, to within 0.02 eV.", "The transition across r²SCAN+rVV10's least direct gap, at Γ, is allowed: its Kane energy 2|p|²/m is 1.74 eV, as a mean over polarisations. That is summed over the 2 transitions within about 0.03 eV of the lowest.", "Some polarisation reaches 1 per μm at 5.63 eV, and at 5.98 eV all of them do, a spread of 0.36 eV. The first polarisation lies along b and the last at 35° from a, 90° apart.", "Up to 13 eV, the mean ε₂, smoothed by 0.1 eV, has peaks of 3.9 at 6.5 eV, 4.2 at 7.2 eV and 3.9 at 10.6 eV."]}, "run_times": {"this_property": ["HSE06 single point with band energies (20 atoms, 18 k-points, bands at 8 k-points): 17 s on 16 vCPUs (AMD EPYC).", "r²SCAN+rVV10 single point with independent-particle optics (20 atoms, 60 k-points, 30-point k-mesh for the optics, 118 bands, k·p interpolation between the k-points): 16 s on 16 vCPUs (AMD EPYC).", "r²SCAN+rVV10 single point with independent-particle optics (20 atoms, 60 k-points, 1 k-point for the optics, 41 empty bands): 12 s on 16 vCPUs (AMD EPYC).", "Together these used 12 vCPU-minutes."]}}